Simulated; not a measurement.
{"step": "Mo(CH3)Br3* + H* → MoBr3* + CH4*", "face": "Mo(110)", "about": "Part of a network of reactions for the thermal atomic layer deposition of Mo on itself. The slab was cut from the crystal at rev-vdW-DF2's lattice (a = 3.149 Å), and is 6.7 Å thick, with its lowest 50% of atoms held. In rev-vdW-DF2's tests of this slab with Cl, CO and an adatom, a finer k-mesh than the energies' moved an energy of adsorption by up to 0.03 eV (1.5%), a wider cell (where the site was the same) by 0.02 eV (0.8%), and more held layers by 0.02 eV (0.9%), where the percentages are of those energies' mean size. ", "method": "Plane-wave PAW DFT in our DFT code. rev-vdW-DF2 made the structures and vibrations, from starts that learned potentials proposed, and r²SCAN+rVV10, optB88-vdW and RPBE are single points on those structures. optB88-vdW is close kin to rev-vdW-DF2, so their agreement shows little, and RPBE has no dispersion, so it binds large fragments too weakly. A star marks what is adsorbed. Each fragment is alone in its cell on a clean face, where a film that grows is crowded and rough. Energies are electronic, with no zero-point energy unless they say so. The slab is Mo64, with its lowest 32 atoms held, in a cell of 1.12 nm² by 25 Å, with a dipole correction. Its k-mesh is 2×2 shifted for structures and 3×3 for energies, which are extrapolated from a Gaussian smearing of 0.2 eV. Each energy had a search for lower electronic states. rev-vdW-DF2's also tested for a magnet, and the other methods have spin only where it found one. Wavenumbers are with the slab held still, so by the reduced mass the stretch of a bond to one of its atoms is too low, by up to about half where that atom is much the lighter. Reactants and products are each at their lowest found, and apart, from runs that aren't among those timed here. Atoms count as bonded within 1.22 times the sum of their covalent radii plus 0.1 Å, and hollows of different stacking aren't told apart.", "search": "The learned potential PET-MAD began 36 scans and 80 guesses with the bonds half made, and refined the lowest. Another learned potential climbed from 32 copies of the lowest tops. DFT tried 3 of the lowest paths, and a lower one may exist. Moves between sites and conformers are taken to be faster than the step. One calculator jumped between all these structures, which is the likely cause of any warning on its trajectory's energy.", "known_errors": ["Against 15 barriers of small molecules on Ru, Rh, Ir and NiAl, derived from measurements (three are those of functionals that match molecular beams, one of them RPBE), the mean absolute error was 0.41 eV (46% of the mean size) in rev-vdW-DF2, 0.50 (55%) in r²SCAN+rVV10, 0.35 (39%) in optB88-vdW and 0.16 (18%) in RPBE. On average rev-vdW-DF2 put the 7 from the gas 0.56 eV (77%) too low, the 5 splittings on the surface 0.29 eV (31%) too low and the 3 recombinations 0.28 eV (22%) too high. In rev-vdW-DF2, 29 differences between them of over 0.2 eV (0.87 on average) were 58% off, and 86% had the right sign. So rev-vdW-DF2 missed our pass mark (0.2 eV and 25%, with differences under 50% off and 85% right in sign). RPBE met it. Trends between faces are barely tested. No measured case had a halogen, a precursor or a large ligand, or was on Mo or a silicide.", "In all 26 whole reactions that were checked against tabulated enthalpies (of metal halides, carbonyls and RuO₄), all four methods put the way from the gaseous precursor to the film too far uphill, by a mean 1.6 to 1.9 eV a molecule (47% to 57% of the mean size). Their spread doesn't show this error, and how it's shared among the steps is unknown.", "A random 162 steps were searched again on PET-MAD alone, about three times as hard and from another seed. In rev-vdW-DF2 its top was over 0.1 eV lower (about 14% of a typical barrier) in 24, and that much higher in 11. Only 10 of the lower ones were converged saddles that lead to the products, and those were at most 0.5 eV lower.", "As a test of the program alone, VASP made r²SCAN+rVV10 single points on the same structures for 1099 steps of smaller fragments without spin. Its barriers differed from our DFT code's by a mean 0.004 eV (0.6% of their mean size), and by at most 0.03."], "outcome": "On the lowest proposed path DFT couldn't converge this step's saddle, so the barrier is only an estimate, which may be too high or too low. The top is no stationary point: DFT relaxed it with its reacting coordinates held where PET-MAD's path was highest, and with springs on any other bond within the adsorbate that was about to part. ", "in_rev-vdW-DF2": {"apart": {"Mo(CH3)Br3*": "Mo to 3 Mo; Br to 3 Mo (×3); C to 1 Mo; H to 1 Mo", "H*": "H to 3 Mo", "CH4*": "no bond to the slab"}, "at_the_top": {"bonds_to_the_slab_Å": {"Mo1–Mo(s)": [2.62, 2.64, 2.71, 3.42], "Br2–Mo(s)": [2.75, 2.76], "Br3–Mo(s)": [2.74, 2.82, 2.83], "Br4–Mo(s)": [2.74, 2.81, 2.94], "H9–Mo(s)": [2.12]}, "own_bonds_Å": {"Mo1–Br2": 2.74, "Mo1–Br3": 2.76, "Mo1–Br4": 2.64, "Mo1–C5": 2.23, "C5–H6": 1.1, "C5–H7": 1.1, "C5–H8": 1.12, "Mo1–H9": 1.84}, "bader_charge_e": -1.32, "bader_charges_e": {"Mo1": 0.63, "Br2": -0.54, "Br3": -0.51, "Br4": -0.51, "C5": -0.28, "H6": 0.03, "H7": 0.03, "H8": -0.01, "H9": -0.16}, "work_function_eV": {"clean": 4.84, "with_it": 4.18}, "d_band_centre_of_the_bonded_atoms_when_clean_eV": -0.21, "largest_move_of_a_slab_atom_Å": 0.15, "structure_Å": "Mo1 0.00 0.00 2.09; Br2 -2.51 -1.05 2.42; Br3 0.98 -2.57 2.26; Br4 -0.85 2.49 2.33; C5 1.77 0.46 3.37; H6 2.68 -0.14 3.32; H7 2.02 1.51 3.56; H8 1.15 0.09 4.22; H9 1.66 0.72 1.78; Mo(s) 0.69 1.64 0.14; Mo(s) 1.56 -0.89 0.05; Mo(s) -2.12 1.71 0.02; Mo(s) -1.24 -0.97 -0.01; Mo(s) -3.96 -0.87 0.09; Mo(s) 2.49 -3.50 0.06; Mo(s) -0.29 -3.50 0.02; Mo(s) -0.30 4.25 0.04"}}, "notes": ["MoBr3* has no energy, as it relaxed to MoBr* + 2 Br*."], "run_times": ["a search for a fragment's poses with the learned potential PET-MAD (72 atoms): 364 s on 16 vCPUs (AMD EPYC).", "a search for a step's saddles with the learned potential PET-MAD (73 atoms): 3,463 s on 16 vCPUs (Intel Xeon).", "rev-vdW-DF2 search for a saddle and its ends in our DFT code, with the learned potential PET-MAD choosing the steps, 2 runs (73 atoms): 3,534 to 3,736 s each on 16 vCPUs (Intel Xeon).", "rev-vdW-DF2 relaxation of a slab in our DFT code (64 atoms): 29 s on 16 vCPUs (AMD EPYC).", "rev-vdW-DF2 single point on a slab in our DFT code, with a search for lower electronic states, 3 runs (64 to 73 atoms): 20 to 281 s each on 16 vCPUs (AMD EPYC).", "r²SCAN+rVV10 single point on a slab in our DFT code, with a search for lower electronic states, 2 runs (64 to 73 atoms): 166 to 345 s each on 16 vCPUs (AMD EPYC, Intel Xeon).", "optB88-vdW single point on a slab in our DFT code, with a search for lower electronic states, 2 runs (64 to 73 atoms): 41 to 132 s each on 16 vCPUs (AMD EPYC, Intel Xeon).", "RPBE single point on a slab in our DFT code, with a search for lower electronic states, 2 runs (64 to 73 atoms): 45 to 222 s each on 16 vCPUs (AMD EPYC, Intel Xeon).", "searches for saddles and their ends with a learned potential, and not DFT (73 atoms): 24 s on one shared H100.", "rev-vdW-DF2 force constants of an adsorbate by finite differences in our DFT code, 2 runs (73 atoms): 561 to 692 s each on 16 vCPUs (AMD EPYC, Intel Xeon)."]}